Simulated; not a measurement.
{"formula": "Y3Al5O12", "space_group": "Ia-3d", "property": "point defect", "of": {"defect": "Co on Y's site"}, "method": {"name": "DD-RSH-CAM supercell at one k-point, with the atoms relaxed from where r²SCAN left them after a search in PBEsol, and corrected for its size", "program": "VASP 6.6.1, with our DFT code for the band gap and the permittivities, and pydefect 0.10.1 for the correction", "known_error": "Only four levels of V to Ni in semiconductors were checked, which were 0.5 eV from measured ones on average and up to 1.2; those tests had no relaxation in the hybrid. This method failed a later check on 3d metals on a host atom's site, though it would have passed without the cases in Ge. It missed 4 of 13 measured levels, and we allowed at most a fifth. With each missed one put at a band edge, it was off by 27% of the gap on average, and a guess of mid-gap by 28%. That leaves out 32 more, which it hadn't settled or hadn't been run for. Of the 8 in hosts other than Ge it missed 1, and was off by 19%, against that guess's 23%."}, "notes": ["No charge more positive than +4 was calculated, though it may reach one, so a level may be missing. An electron that might trap itself beside it wasn't sought. Only the nearest neighbours are listed, so longer bonds may be left out.", "The remaining notes are on the crystal's structure and ground state.", "The gap in r²SCAN is typically 20 to 30% too narrow, by our tests."], "caution": "Some of these results are doubtful; see the notes after them.", "values": {"stable_charges": null, "transition_levels": null}, "structure": {"cell": {"a": 12.01}, "sites": [["Y", "24c", 0.125, 0, 0.25], ["Al", "16a", 0, 0, 0], ["Al", "24d", 0.375, 0, 0.25], ["O", "96h", 0.0307, 0.0504, 0.6489]], "relaxed_in": "r²SCAN", "starting_structure": "a measured one from the Crystallography Open Database"}, "ground_state": {"method": "r²SCAN", "program": "our DFT code", "energy_above_hull_meV_per_atom": 0, "magnetic_order": "none"}, "notes_on_the_results": {"notes": ["Charges from +4 to −4 were calculated, in a supercell of 80 atoms whose images lie 10.4 Å apart. There, at one mean-value k-point, away from Γ, VASP relaxed 69 defect structures with PBEsol, and then, with r²SCAN, the best at each charge that the defect held. A relaxation stops, often at its first step in the second functional, once it is predicted to gain under 4 meV more in the first or 8 meV in the second, and that gain is counted. One that runs out of steps may have up to 50 meV left. The size correction (after Kumagai and Oba) uses a static permittivity of 11.1.", "The defect's levels aren't settled, since at a charge of −3 and −4 a run didn't finish or didn't settle. The study goes on without counting those runs of the defect, so none of the numbers below is settled.", "VASP then relaxed the perfect cell and ten of the defect's structures in DD-RSH-CAM, on the same lattice. The perfect cell's atoms moved by up to 0.02 Å, which gained 0.06 eV, and the defect's structures were given the same moves beforehand. The valence-band top is the perfect cell's highest level, moved by r²SCAN's step from its k-point to the true top. The gap of 8.15 eV is DD-RSH-CAM's by our DFT code on r²SCAN's structure, plus the 0.04 eV by which relaxing widened it at the cell's k-point. DD-RSH-CAM's share of exact exchange falls from 100% at short range to 29% at long range, which is the inverse of the crystal's electronic permittivity, and is half way between at 0.3 Å.", "As the Fermi level rises through the gap, the defect's charge goes from +4 to +1, then 0, then −1. (+4/+1) lies 1.25 eV above the valence-band top and 6.90 eV below the conduction-band bottom. It takes more than one electron at once (negative U), and there the charge +3 lies 0.75 eV higher and +2 lies 0.33 eV higher. (+1/0) lies 2.11 eV above the valence-band top and 6.04 eV below the conduction-band bottom. (0/−1) lies 2.58 eV above the valence-band top and 5.57 eV below the conduction-band bottom.", "Counting from the valence-band top, the study from r²SCAN's energies, in HSE06's gap of 6.3 eV, has (+2/+1) at 0.51 eV; (+1/0) at 0.90 eV; (0/−1) at 2.23 eV; (−1/−2) at 5.73 eV. That puts (+2/+1) 5.74 eV, (+1/0) 5.36 eV, (0/−1) 4.03 eV and (−1/−2) 0.52 eV below HSE06's conduction-band bottom.", "At a charge of 0, with four unpaired electrons and 86% of the atoms' spin on one Co, it has 6 O at 2.02 to 2.40 Å, where Y had 8 O at 2.30 to 2.45 Å (of which 2 O are now 3.04 to 3.10 Å away), and lies 0.5 Å off the site. At a charge of −1, with three unpaired electrons and 96% of the atoms' spin on one Co, it has 6 O at 2.18 to 2.40 Å, where Y had 8 O at 2.30 to 2.45 Å (of which 2 O are now 2.89 to 2.93 Å away), and lies 0.4 Å off the site. At a charge of +1, with five unpaired electrons and 70% of the atoms' spin on one Co, it has 6 O at 1.98 to 2.43 Å, where Y had 8 O at 2.30 to 2.45 Å (of which 2 O are now 3.07 to 3.27 Å away), and lies 0.6 Å off the site. At a charge of +4, with four unpaired electrons and 60% of the atoms' spin on one Co, it has 6 O at 1.86 to 2.15 Å, where Y had 8 O at 2.30 to 2.45 Å (of which 2 O are now 2.84 to 3.29 Å away), and lies 0.8 Å off the site, and one O atom has moved 1.5 Å towards the defect's site, and two O have formed a bond of 1.30 Å.", "The defect's own relaxation in DD-RSH-CAM gained 1.41 eV at +4, 1.07 eV at +3, 1.50 eV at +2, 0.98 eV at +1, 0.13 eV at 0, 0.01 eV at −1, 0.08 eV at −2, 0.07 eV at −3 and 0.30 eV at −4.", "At a charge of 0 the defect can capture an electron from the conduction-band bottom, which frees 5.57 eV. Its luminescence isn't settled, since its levels aren't, so these numbers are only for information. The atoms then move, by 2.2 amu^½ Å in mass-weighted distance, and give 1.37 eV to phonons, so the emission peaks at 4.20 eV. Of that relaxation, 0.44 eV is the correction for the cell's size, mostly for the ions' polarisation beyond it. The motion and its forces are only those within the cell. By the forces that set off that motion, the phonons' mean energy is 71 meV, and so the Huang–Rhys factor is 19. That makes the band 0.74 eV wide at half its height in the cold, and 0.78 eV at 300 K. The two states' parabolas cross 3.2 eV up, which is the classical barrier to capture without light. Any error in DD-RSH-CAM's gap passes into these energies.", "At a charge of −3 and −4 at least one starting structure didn't settle, or rearranged the whole cell, and is left out. Where Co has a partly filled d or f shell, its levels are less sure, since its starting structures and spins come from semilocal functionals, and a hybrid too can misplace such a shell.", "No functional gave this defect settled charges or levels, so there are none to compare.", "Across a series of dopants on Y's site in this crystal, r²SCAN, HSE06 and DD-RSH-CAM agree on the trend of the levels that all three give as values. Among 6 dopants, 28 pairs of those levels have the same charges and lie at least 5% of the gap apart in some functional, and all three put 28 of these pairs in the same order. That leaves out any level that one of them doesn't settle, on which they may agree less. On whether a dopant can turn positive, negative, both or neither anywhere in the gap, they agree for 5 of the 6 whose stable charges all three give."]}, "run_times": {"this_property": ["Our DFT code, r²SCAN DFPT permittivity and Born charges with their ground state (80 atoms, 3×3×3 k-mesh, further k-points of its own for the field's response): 52 s on 16 vCPUs (Intel Xeon).", "Our DFT code, RPA@r²SCAN dielectric matrix at one q-point with its ground state (80 atoms, 1 k-point, 3,614 empty bands, 100 eV screening cutoff): 3.1 min on 16 vCPUs (AMD EPYC).", "Our DFT code, DD-RSH-CAM single point (80 atoms, 2×2×2 k-mesh): 2.1 min on 16 vCPUs (AMD EPYC).", "Our DFT code, DD-RSH-CAM's screened stand-in single point with band energies (80 atoms, 2×2×2 k-mesh, bands at 1 k-point): 2.2 min on 32 vCPUs (AMD EPYC).", "Our DFT code, r²SCAN single point (80 atoms, 3×3×3 k-mesh): 9 s on 16 vCPUs (AMD EPYC).", "Our DFT code, HSE06 single point with band energies (80 atoms, 2×2×2 k-mesh, bands at 1 k-point): 2.5 min on 32 vCPUs (AMD EPYC).", "Our DFT code, r²SCAN single point with band energies (80 atoms, 3×3×3 k-mesh, bands at 4 k-points): 14 s on 16 vCPUs (AMD EPYC).", "Our DFT code, r²SCAN DFPT Γ-point phonons, permittivity and Born charges with their ground state (80 atoms, 3×3×3 k-mesh, further k-points of its own for the field's response): 4.8 min on 16 vCPUs (AMD EPYC).", "pydefect, finite-size charge corrections, 86 runs: 1 to 4 s each on 4 vCPUs, summing to 3.4 min.", "Its runs, timed or not, include those on the perfect crystal, and the semilocal search for the defect's structures."]}}